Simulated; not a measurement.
{"material": "amorphous Hf₂Si₂O₅N₂", "defect": "W in place of Hf", "method": "These results are calculated by density functional theory, in the hybrid HSE06 unless a key names another functional. The film is modelled by 6 periodic cells, with no surface, which were chosen from 12 for a low energy, a wide gap and few dangling bonds. First the learned potential PET-MAD-S 1.6 quenched them from the melt at about 70 K/ps, with springs to keep hot anions from pairing. r²SCAN then aged each by keeping whichever of over 100 local disturbances lowered it, and r²SCAN+rVV10 relaxed it to zero stress. Plain r²SCAN then relaxed its atoms once more. Each site is a random Hf atom of a cell. The film only relaxes about the defect, and isn't melted or annealed with it, so an impurity that was there during growth may be bonded otherwise. Our plane-wave PAW DFT code relaxed each charge at fixed volume and spin, first in r²SCAN (500 eV) from distorted starts and from the neighbouring charges' structures, and then in HSE06 (450 eV) from the best of those, at Γ. Spin–orbit coupling and zero-point motion are left out. Charged cells have Kumagai and Oba's correction, and vertical levels that of Gake et al., both in our own code, with the film's dielectric constants from perturbation theory in r²SCAN, at Γ in one to three of its cells.", "known_error": "In our tests, mostly on vacancies, H and main-group guests in oxides and nitrides, a site's thermodynamic level in HSE06 moved by 0.05 eV in VASP at the same structures (root mean square), by 0.2 in a cell four times as large, and by 0.2 with 60% more starts, which moved a mean of six sites by 0.1. Most hardly moved, and a few by 1 eV or more. Those starts moved HSE06's vertical levels by 0.4 eV, and formation energies in both HSE06 and r²SCAN by 0.2, apart from two sites in Si₃N₄. Where we compared them, HSE06's gaps of such cells lay from about 1.5 eV under measured ones (SiO₂ and AlN) to about 1 over (Nb₂O₅), so whether a level near an edge is in a real film's gap isn't settled.", "check_against_measurements": "We found no measured level of an identified defect in an amorphous nitride. In HSE06, eleven vertical levels in amorphous oxides were 0.9 eV from measured absorption, photoemission and detrapping energies (root mean square), which misses our bar of 0.6, though an absorption also has the attraction that these leave out. The error in a change was 1.2 eV, against 2.1 for predicting none. HSE06's thermodynamic levels in two silicate glasses failed against redox potentials in melts: under 80% of pairs were in order, and changes were worse than predicting none. A melt compensates each charge and these cells don't, and the errors follow the defect's charge, by about 1 eV for each unit.", "definitions": "A level is the Fermi level at which two relaxed charges are equal in energy, whatever barrier lies between them. A vertical level keeps the atoms of its first charge, and has no attraction between electron and hole. Each method's edges are its own highest filled and lowest empty levels of the same cell with nothing added. They can be tail states, and they and the film's own traps can lie on the miscoordinated atoms that a fast quench leaves. U is the level at which a charge gains an electron less that at which it loses one. It is given only at sites where every carrier is on or beside the defect, and the spin on the W changes in both steps with no bond between anions made or broken, so its mean needn't be the difference of the mean levels. A carrier counts as spread if under about half of it lies in a sphere of 15 atoms' volume. So small a cell can't hold a shallow, hydrogen-like state. A state with no unpaired electron is spin-restricted. Each method has its own state of each charge, which is the lowest that it found, except that one with a spread carrier has to be 0.7 eV lower to count, and one with a carrier trapped elsewhere 0.5 eV. Charges that weren't tried can be lower, as the film itself can trap further carriers. A bond is any contact within 0.45 Å of the covalent radii's sum that no third atom bridges at over 80°. Formation energies have the Fermi level at the method's own valence edge, and exchange atoms with bcc W and hcp Hf. They leave out what the glass itself gained, where undoing the defect shows a gain. If the W held all the change, its formal valence would be the charge plus 4. An atom's spin or share is that in its Voronoi cell.", "charges_tried": ["+2", "+1", "0", "−1"], "site": "3 of 6", "place_angstrom": [3.8, 6.68, 1.12], "bonds_of_the_Hf_that_was_there_in_r2scan": "N at 2.08, O at 2.09, N at 2.09, O at 2.15, O at 2.19, N at 2.20, O at 2.85 Å", "the_host_cells_atoms_by_number_of_bonds_in_r2scan": {"Hf": {"5": 3, "6": 10, "7": 6, "8": 1}, "N": {"3": 8, "4": 12}, "O": {"2": 19, "3": 29, "4": 2}, "Si": {"4": 20}}, "structure_before_relaxing_made_from_the_r2scan_host": {"lattice_angstrom": [[11.173, -0.176, -0.069], [-0.179, 10.905, -0.076], [-0.07, -0.076, 11.481]], "positions_angstrom": {"Hf1": [9.82, 8.28, 0.69], "Hf2": [6.39, 10.63, 3.7], "Hf3": [3.21, 0.43, 2.74], "Hf4": [1.34, 8.07, 3.59], "Hf5": [1.79, 8.19, 10.33], "Hf6": [5.56, 7.29, 6.98], "Hf7": [5.02, 3.92, 2.46], "Hf8": [0.6, 6.17, 7.95], "Hf9": [10.5, 5.46, 2.31], "Hf10": [8.42, 5.91, 7.16], "Hf11": [3.77, 10.14, 5.66], "Hf12": [1.84, 3.45, 2.27], "Hf13": [9.34, 8.34, 8.86], "Hf14": [0.58, 10.73, 4.97], "Hf15": [7.4, 6.37, 3.82], "Hf16": [4.96, 10.08, 8.61], "Hf17": [9.96, 3.58, 8.81], "Hf18": [6.39, 7.44, 10.22], "Hf19": [0.14, 4.32, 5.33], "N20": [3.0, 10.17, 9.88], "N21": [1.26, 10.11, 2.89], "N22": [10.41, 0.23, 6.31], "N23": [4.33, 10.01, 3.67], "N24": [6.77, 5.69, 5.77], "N25": [5.77, 7.52, 0.62], "N26": [3.21, 7.57, 2.92], "N27": [-0.15, 3.75, 3.24], "N28": [8.05, 8.77, 10.76], "N29": [10.16, 4.67, 6.95], "N30": [0.41, 4.94, 9.56], "N31": [5.6, 9.84, 10.6], "N32": [5.9, 3.23, 7.0], "N33": [0.13, 6.4, 4.53], "N34": [2.65, 0.86, 4.87], "N35": [6.21, 8.26, 3.45], "N36": [6.58, 3.26, 1.05], "N37": [10.32, 7.41, 7.2], "N38": [2.17, 6.42, 11.23], "N39": [5.38, 3.5, 9.83], "O40": [4.33, 7.89, 5.35], "O41": [5.39, 3.59, 4.41], "O42": [4.85, 5.0, 0.46], "O43": [5.8, 5.7, 2.91], "O44": [6.05, 0.85, 8.27], "O45": [3.55, 0.02, 7.58], "O46": [10.53, 1.79, 8.65], "O47": [4.35, 5.33, 6.32], "O48": [3.27, 4.53, 8.61], "O49": [7.12, 5.39, 10.91], "O50": [9.33, 2.32, 4.76], "O51": [8.28, 7.71, 2.04], "O52": [7.72, 0.86, 0.13], "O53": [3.26, 2.95, 6.56], "O54": [5.73, 0.74, 5.55], "O55": [3.17, 4.92, 2.18], "O56": [9.19, 3.77, 10.67], "O57": [1.89, 7.54, 8.53], "O58": [3.61, 2.39, 2.49], "O59": [2.57, 3.73, 10.94], "O60": [8.31, -0.14, 4.65], "O61": [9.6, 10.22, 8.66], "O62": [3.36, 8.66, 0.29], "O63": [2.17, 3.65, 4.31], "O64": [8.97, 2.17, 2.0], "O65": [6.62, 1.28, 2.65], "O66": [8.96, 6.23, 9.4], "O67": [0.69, 4.64, 0.92], "O68": [8.75, 5.17, 3.04], "O69": [10.76, 0.79, 3.36], "O70": [9.62, 6.13, 0.47], "O71": [10.89, 8.16, 10.39], "O72": [1.35, 1.44, 1.63], "O73": [0.79, 2.49, 5.97], "O74": [1.96, 9.22, 5.37], "O75": [1.73, 5.15, 6.59], "O76": [4.94, 7.91, 8.85], "O77": [6.12, 5.7, 8.39], "O78": [7.99, 1.48, 6.75], "O79": [5.44, 9.36, 6.83], "O80": [8.77, 7.02, 5.28], "O81": [7.54, 7.78, 7.85], "O82": [10.33, 10.18, 1.06], "O83": [6.92, 9.84, 1.54], "O84": [10.72, 8.76, 4.64], "O85": [3.07, 1.92, 9.27], "O86": [7.95, 4.03, 8.35], "O87": [1.12, 0.15, 8.35], "O88": [0.06, 7.61, 2.02], "O89": [4.17, 0.23, 1.01], "Si90": [2.61, 0.43, 8.86], "Si91": [5.66, 4.38, 5.75], "Si92": [6.31, 4.06, 8.46], "Si93": [2.3, 2.42, 5.38], "Si94": [6.02, 4.16, 11.29], "Si95": [10.72, 0.36, 7.96], "Si96": [0.38, 0.22, 2.14], "Si97": [9.03, 0.92, 5.64], "Si98": [1.39, 4.95, 10.96], "Si99": [10.34, 7.39, 5.42], "Si100": [8.78, 5.3, 10.76], "Si101": [3.14, 4.48, 7.02], "Si102": [9.96, 2.28, 3.25], "Si103": [7.15, 10.2, -0.09], "Si104": [4.07, 10.05, -0.21], "Si105": [6.72, 8.21, 1.81], "Si106": [4.5, 8.25, 3.76], "Si107": [7.47, 1.9, 1.4], "Si108": [3.61, 3.38, 9.73], "Si109": [6.37, 1.56, 6.84], "W110": [3.8, 6.68, 1.12]}}, "gap_in_hse06_ev": 4.3, "gap_in_r2scan_ev": 3.34, "levels": [{"charges": "+2/+1", "above_valence_edge_in_hse06_ev": 2.23, "below_conduction_edge_in_hse06_ev": 2.07, "above_valence_edge_in_r2scan_ev": 1.75}, {"charges": "+1/0", "above_valence_edge_in_hse06_ev": 3.27, "below_conduction_edge_in_hse06_ev": 1.03, "above_valence_edge_in_r2scan_ev": 2.56}, {"charges": "0/−1", "above_valence_edge_in_hse06_ev": 3.52, "below_conduction_edge_in_hse06_ev": 0.79, "above_valence_edge_in_r2scan_ev": 2.93}], "vertical_levels": [{"from_charge": "+2", "to_charge": "+1", "above_valence_edge_in_hse06_ev": 3.03, "below_conduction_edge_in_hse06_ev": 1.27}, {"from_charge": "+1", "to_charge": "+2", "above_valence_edge_in_hse06_ev": 1.37, "below_conduction_edge_in_hse06_ev": 2.93}, {"from_charge": "+1", "to_charge": "0", "above_valence_edge_in_hse06_ev": 4.03, "below_conduction_edge_in_hse06_ev": 0.27}, {"from_charge": "0", "to_charge": "+1", "above_valence_edge_in_hse06_ev": 1.79, "below_conduction_edge_in_hse06_ev": 2.51}, {"from_charge": "0", "to_charge": "−1", "above_valence_edge_in_hse06_ev": 4.23, "below_conduction_edge_in_hse06_ev": 0.07}, {"from_charge": "−1", "to_charge": "0", "above_valence_edge_in_hse06_ev": 2.77, "below_conduction_edge_in_hse06_ev": 1.54}], "u_by_charge_in_hse06_ev": {"+1": 1.04, "0": 0.25}, "states_in_hse06": [{"charge": "+2", "unpaired_electrons": 0, "lowest_of_the_charges_tried_at_fermi_levels": "below 2.23 eV", "formation_energy_in_r2scan_ev": 1.51, "correction_included_in_hse06_ev": 0.36, "bonds_of_the_added_W": "N at 1.89, N at 1.92, N at 1.98, O at 2.02, O at 2.05, O at 2.14 Å", "unpaired_electrons_tried_in_either_method": [0], "starts": {"HSE06": 1, "r²SCAN": 6}, "largest_force_ev_per_angstrom": 0.011, "relaxed_positions_of_atoms_that_moved_over_0.15_angstrom": {"N25": [5.61, 7.47, 0.65], "N26": [3.32, 7.53, 2.7], "N38": [2.38, 6.38, 11.31], "O40": [4.23, 7.81, 5.25], "O81": [7.51, 7.77, 8.01]}}, {"charge": "+1", "unpaired_electrons": 1, "carriers": "on or beside the defect", "lowest_of_the_charges_tried_at_fermi_levels": "above 2.23 eV and below 3.27 eV", "formation_energy_in_r2scan_ev": 3.26, "correction_included_in_hse06_ev": 0.06, "bonds_of_the_added_W": "N at 1.94, N at 1.99, O at 2.01, O at 2.06, N at 2.07, O at 2.16 Å", "atoms_with_most_spin": [{"atom": "W110", "spin": 0.73}], "unpaired_electrons_tried_in_either_method": [1], "starts": {"HSE06": 1, "r²SCAN": 8}, "largest_force_ev_per_angstrom": 0.012}, {"charge": "0", "unpaired_electrons": 0, "carriers": "on or beside the defect", "lowest_of_the_charges_tried_at_fermi_levels": "above 3.27 eV and below 3.52 eV", "formation_energy_in_r2scan_ev": 5.82, "bonds_of_the_added_W": "N at 1.95, N at 2.00, O at 2.03, N at 2.06, O at 2.08, O at 2.18 Å", "other_minima": [{"uncorrected_energy_over_this_in_hse06_ev": 0.03, "unpaired_electrons": 2}], "unpaired_electrons_tried_in_either_method": [0, 2], "starts": {"HSE06": 2, "r²SCAN": 12}, "largest_force_ev_per_angstrom": 0.038, "relaxed_positions_of_atoms_that_moved_over_0.15_angstrom": {"Hf7": [5.1, 3.81, 2.59], "Hf13": [9.14, 8.33, 8.93], "Hf18": [5.73, 7.14, 10.5], "N25": [5.58, 7.62, 1.01], "N31": [5.48, 9.7, 10.69], "N35": [6.26, 8.27, 3.64], "O42": [4.91, 5.44, -0.12], "O43": [5.89, 5.57, 2.93], "O52": [7.54, 0.84, 0.15], "O55": [3.43, 4.88, 1.88], "O62": [3.16, 8.73, 0.42], "O65": [6.48, 1.38, 2.66], "Si105": [6.73, 8.28, 2.0]}}, {"charge": "−1", "unpaired_electrons": 1, "carriers": "on or beside the defect", "lowest_of_the_charges_tried_at_fermi_levels": "above 3.52 eV", "formation_energy_in_r2scan_ev": 8.75, "correction_included_in_hse06_ev": 0.18, "bonds_of_the_added_W": "N at 2.00, N at 2.06, N at 2.09, O at 2.09, O at 2.15, O at 2.17 Å", "atoms_with_most_spin": [{"atom": "W110", "spin": 0.81}], "other_minima": [{"uncorrected_energy_over_this_in_hse06_ev": 0.19, "unpaired_electrons": 3, "carriers": "some trapped elsewhere in the film"}], "unpaired_electrons_tried_in_either_method": [1, 3], "starts": {"HSE06": 2, "r²SCAN": 22}, "largest_force_ev_per_angstrom": 0.029, "relaxed_positions_of_atoms_that_moved_over_0.15_angstrom": {"Hf7": [5.06, 3.85, 2.61], "Hf13": [9.14, 8.33, 8.96], "Hf18": [5.65, 7.11, 10.52], "N25": [5.66, 7.59, 1.01], "N31": [5.49, 9.73, 10.69], "N35": [6.28, 8.28, 3.63], "N36": [6.42, 3.34, 1.04], "O41": [5.4, 3.46, 4.52], "O42": [4.85, 5.42, -0.14], "O43": [5.87, 5.57, 3.04], "O52": [7.53, 0.87, 0.16], "O55": [3.39, 4.86, 1.96], "O62": [3.16, 8.78, 0.44], "O65": [6.49, 1.38, 2.67], "O76": [4.8, 7.88, 8.79], "O77": [5.98, 5.65, 8.43], "Si105": [6.77, 8.28, 1.99], "W110": [3.74, 6.77, 1.02]}}]}